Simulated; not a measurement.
{"formula": "NdBi2O4I", "space_group": "P4/mmm", "property": "point defect", "of": {"defect": "I vacancy"}, "method": {"name": "DD-RSH-CAM supercell at one k-point, with the atoms held where r²SCAN left them after a search in PBEsol, and corrected for its size", "program": "VASP 6.6.1, with our DFT code for the band gap and the permittivities, and pydefect 0.10.1 for the correction", "known_error": "Seven anion vacancies' levels were 0.2 eV from measured ones on average."}, "notes": ["Charges from +1 to −1 were calculated, in a supercell of 64 atoms whose images lie 11.3 Å apart. There, at one mean-value k-point, away from Γ, VASP relaxed five defect structures with PBEsol, and then, with r²SCAN, the best at each charge that the defect held. A relaxation stops, often at its first step in the second functional, once it is predicted to gain under 4 meV more in the first or 8 meV in the second, and that gain is counted. One that runs out of steps may have up to 50 meV left. The size correction (after Kumagai and Oba) uses a static permittivity of 17 to 37 by axis.", "The remaining notes are on the crystal's structure and ground state.", "Nd is calculated as trivalent, with its 4f electrons held in the core, so their moment and levels are left out. Its PAW file is pslibrary's, regenerated with an added f projector that was set by agreement with VASP.", "The gap in r²SCAN is typically 20 to 30% too narrow, by our tests.", "With spin–orbit coupling a gap in r²SCAN is usually too narrow, so it needn't be nearer the real one than the gap without.", "The ground state's values with spin–orbit coupling are our DFT code's without it, plus the changes that VASP finds in r²SCAN, since our DFT code can't add it with our PAW files that hold 4f electrons in the core."], "caution": "Some of these results are doubtful; see the notes after them.", "structure": {"cell": {"a": 3.978, "c": 9.744}, "sites": [["Nd", "1a", 0, 0, 0], ["Bi", "2h", 0.5, 0.5, 0.2587], ["O", "4i", 0, 0.5, 0.1499], ["I", "1b", 0, 0, 0.5]], "relaxed_in": "r²SCAN", "starting_structure": "a measured one from the Crystallography Open Database"}, "values": {"host_band_gap_eV": 2.45, "stable_charges": [1, 0], "transition_levels": [{"charges": "+1/0", "above_valence_band_eV": 2.45, "below_conduction_band_eV": 0.0, "kind": "shallow donor"}]}, "ground_state": {"method": "r²SCAN", "program": "our DFT code", "energy_above_hull_meV_per_atom": 0, "magnetic_order_without_4f_moments": "none"}, "notes_on_the_results": {"notes": ["VASP then ran DD-RSH-CAM on two of the defect's structures and on the perfect cell, with the atoms held. Those are the states that were stable in r²SCAN or might become so, and the hybrid hasn't tested any other charge. The valence-band top is the perfect cell's highest level, moved by r²SCAN's step from its k-point to the true top, and the gap of 2.5 eV is DD-RSH-CAM's by our DFT code. These values leave out spin–orbit coupling, which narrows the ground state's gap by 0.34 eV. The 4f electrons of Nd are held in the core, so any band edge, level or trapping that they would bring is left out. DD-RSH-CAM's share of exact exchange falls from 100% at short range to 16% at long range, which is the inverse of the crystal's electronic permittivity, and is half way between at 0.4 Å.", "As the Fermi level rises through the gap, the defect's charge goes from +1 to 0. (+1/0) is shallow: no deeper state of its electron was found, and a hydrogen-like model with a calculated band mass of 0.24 free-electron masses binds it by under 0.01 eV. No negative state was found to be stable in the gap.", "Counting from the valence-band top, the study from r²SCAN's energies, in HSE06's gap of 2.0 eV, has (+1/0) shallow, under 0.01 eV from the conduction-band bottom by a hydrogen-like model.", "At a charge of +1, its 8 nearest Bi (at first 3.67 Å away) move about 0.05 Å outwards, its 8 nearest O (at first 3.95 Å away) move by under 0.05 Å on average, and its 4 nearest I (at first 3.98 Å away) move about 0.2 Å inwards.", "In DD-RSH-CAM some of the charge is in a band at a charge of 0, so that state is left out.", "These further numbers aren't settled. A state at a charge of 0 isn't counted, since some of the charge is in a band. If it is counted, then by DD-RSH-CAM's own states, at +1 and 0, (+1/0) lies 0.14 eV inside the conduction band. The energy of so spread an electron depends on the cell. At its one k-point, the perfect crystal's lowest empty level lies 0.67 eV above the conduction-band bottom, and the electron gains up to 0.28 eV by exchange with itself.", "A shallow level's depth isn't the hybrid's own, since the model takes its mass and permittivity from the study in r²SCAN. In our tests on nine oxides of Zn, Cd or main-group metals, DD-RSH-CAM's gap was always wider than the measured one, by 0.7 eV on average. So this gap may be too wide, and levels may lie nearer one edge or both than is given.", "The remaining notes are on the crystal's structure and ground state.", "The ground state's band edges weren't searched for again with spin–orbit coupling, so its gap with that may be too wide."]}, "run_times": {"this_property": ["Our DFT code, r²SCAN DFPT permittivity and Born charges with their ground state (8 atoms, 100 k-points, 400-point k-mesh for the field's response in a reduced basis, 864-point k-mesh for the sum of the electric susceptibility): 2.2 min on 4 vCPUs (AMD EPYC).", "Our DFT code, RPA@r²SCAN dielectric matrix at one q-point with its ground state (8 atoms, 4 k-points, 643 empty bands, 150 eV screening cutoff): 15 s on 16 vCPUs (Intel Xeon).", "Our DFT code, DD-RSH-CAM single point (8 atoms, 64 k-points): 24 s on 16 vCPUs (Intel Xeon).", "Our DFT code, DD-RSH-CAM's screened stand-in single point with band energies (8 atoms, 64 k-points, bands at 1 k-point): 41 s on 16 vCPUs (Intel Xeon).", "Our DFT code, r²SCAN single point, 2 runs (8 atoms): 6 s (64 k-points) and 10 s (256 k-points) on 4 vCPUs (Intel Xeon).", "Our DFT code, HSE06 single point with band energies (8 atoms, 64 k-points, bands at 1 k-point): 30 s on 16 vCPUs (Intel Xeon).", "Our DFT code, r²SCAN single point with band energies (8 atoms, 150 k-points, bands at 4 k-points): 7 s on 4 vCPUs (Intel Xeon).", "Our DFT code, r²SCAN DFPT Γ-point phonons, permittivity and Born charges with their ground state (8 atoms, 100 k-points, 400-point k-mesh for the field's response in a reduced basis, 864-point k-mesh for the sum of the electric susceptibility): 2.0 min on 16 vCPUs (AMD EPYC).", "pydefect, finite-size charge corrections, 5 runs: 2 to 4 s each on 4 vCPUs (AMD EPYC), summing to 15 s.", "Its runs, timed or not, include those on the perfect crystal, and the semilocal search for the defect's structures."]}}